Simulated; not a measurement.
{"formula": "Y2(CO3)3", "space_group": "I2_13", "property": "point defect", "of": {"defect": "Pm on Y's site"}, "method": {"name": "HSE06 supercell at one k-point, with the atoms held where r²SCAN left them after a search in PBEsol, and corrected for its size, with the 4f electrons of Pm held in the core, as many as Pm³⁺ has", "program": "VASP 6.6.1, with our DFT code for the band gap and the permittivities, and pydefect 0.10.1 for the correction", "known_error": "This sort of defect wasn't checked systematically, but donors' levels deeper than 0.1 eV were 0.3 eV from measured ones on average, and anion vacancies' 0.5 eV; any level at which the 4f shell of Pm gains or loses an electron is missing, and so is any charge that needs one."}, "notes": ["An electron that might trap itself beside it wasn't sought.", "The remaining notes are on the crystal's structure and ground state.", "The gap in r²SCAN is typically 20 to 30% too narrow, by our tests."], "caution": "Some of these results are doubtful; see the notes after them.", "values": {"stable_charges": null, "transition_levels": null}, "structure": {"cell": {"a": 9.12}, "sites": [["Y", "8a", 0.0281, 0.0281, 0.0281], ["C", "12b", 0.3371, 0, 0.25], ["O", "12b", 0.4778, 0, 0.25], ["O", "24c", 0.0032, 0.3723, 0.2694]], "relaxed_in": "r²SCAN", "starting_structure": "a guess, made by putting other elements into another crystal's structure, and relaxing or resizing it with learned potentials"}, "ground_state": {"method": "r²SCAN", "program": "our DFT code", "energy_above_hull_meV_per_atom": 0, "magnetic_order": "none"}, "notes_on_the_results": {"notes": ["Charges from +2 to −2 were calculated, in a supercell of 112 atoms whose images lie 12.9 Å apart. There, at one mean-value k-point, away from Γ, VASP relaxed 15 defect structures with PBEsol, and then, with r²SCAN, the best at each charge that the defect held. A relaxation stops, often at its first step in the second functional, once it is predicted to gain under 4 meV more in the first or 8 meV in the second, and that gain is counted. One that runs out of steps may have up to 50 meV left. The size correction (after Kumagai and Oba) uses a static permittivity of 7.4.", "VASP then ran HSE06 on two of the defect's structures and on the perfect cell, with the atoms held. Those are the states that were stable in r²SCAN or might become so, and the hybrid hasn't tested any other charge. The valence-band top is the perfect cell's highest level, moved by r²SCAN's step from its k-point to the true top, and the gap of 7.7 eV is HSE06's by our DFT code.", "Its levels in HSE06 aren't settled, since the study in r²SCAN, with self-interaction taken out, traps a hole on it, and the hybrid binds it less than that study does, and by under 0.6 eV if at all, on a structure from that study.", "Counting from the valence-band top, the study from r²SCAN's energies, in the same gap, has (+1/0) at 1.43 eV. That study's energy at a charge of +1 isn't plain r²SCAN's, whose self-interaction tends to spread a carrier. The trapped hole's energy is taken from its orbital, as calculated in the same structure without that carrier. Not all of that study's levels are settled.", "These further numbers aren't settled. By HSE06's own states, at +1 and 0, (+1/0) lies 0.35 eV above the valence-band top."]}, "run_times": {"this_property": ["Our DFT code, r²SCAN single point (28 atoms, 3×3×3 k-mesh): 11 s on 4 vCPUs (AMD EPYC).", "Our DFT code, HSE06 single point with band energies (28 atoms, 3×3×3 k-mesh, bands at 3 k-points): 75 s on 16 vCPUs (AMD EPYC).", "Our DFT code, r²SCAN single point with band energies (28 atoms, 4×4×4 k-mesh, bands at 4 k-points): 17 s on 4 vCPUs (AMD EPYC).", "Our DFT code, r²SCAN DFPT Γ-point phonons, permittivity and Born charges with their ground state (28 atoms, 3×3×3 k-mesh, further k-points of its own for the field's response): 43 s on 16 vCPUs (AMD EPYC).", "pydefect, finite-size charge corrections, 19 runs: 2 to 3 s each on 4 vCPUs, summing to 41 s.", "Its runs, timed or not, include those on the perfect crystal, and the semilocal search for the defect's structures."]}}